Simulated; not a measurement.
{"formula": "Ti4AlSnN2", "space_group": "P-6m2", "property": "Mössbauer parameters", "of": {"nucleus": "119Sn"}, "method": {"name": "r²SCAN", "program": "dft", "known_error": "In our tests its isomer shifts missed 27 measured ones by 0.12 mm/s on average, and its splittings were typically a quarter off, and too large for tin(II)."}, "notes": ["The parameters are for atoms at rest. Velocities are for the γ ray of 23.87 keV. The splitting has the sign of eQVzz, for the excited level's tabulated quadrupole moment Q of −132 mb (Stone, IAEA, INDC(NDS)-0833, 2021).", "The isomer shift is against CaSnO₃ or SnO₂, from the density at the nucleus by a straight line that is fitted to the measured shifts of 27 sites. How well it ranks similar crystals hasn't been tested.", "Spin–orbit coupling is left out, which can move the gradients at and beside Sn. In our tests it moved some heavy elements' by next to nothing, and Bi's in Bi₂Se₃ by over half."], "structure": {"cell": {"a": 3.033, "c": 13.717}, "sites": [["Ti", "2g", 0, 0, 0.3301], ["Ti", "2h", "1/3", "2/3", 0.1624], ["Al", "1a", 0, 0, 0], ["Sn", "1d", "1/3", "2/3", 0.5], ["N", "2i", "2/3", "1/3", 0.2454]], "relaxed_in": "r²SCAN", "starting_structure": "a calculated one from the Open Quantum Materials Database"}, "values": {"sites": {"Sn": {"isomer_shift_mm_per_s": 1.93, "quadrupole_splitting_mm_per_s": 2.14, "Vzz_1e21_V_per_m2": -25.8, "asymmetry": 0, "Vzz_axis": "along c"}}}, "ground_state": {"method": "r²SCAN", "program": "dft", "energy_above_hull_meV_per_atom": 22, "magnetic_order": "none"}, "notes_on_the_results": {"notes": ["By Löwdin's projections, Sn's valence shell holds 1.39 s and 2.94 p electrons, of which the p orbital along the axis of Vzz holds 1.25 electrons, and the two across it 0.84 each on average. These counts move charge from anions to cations, so they compare only between sites with like neighbours, and to about 0.03 electron. In our tests such counts followed large changes of a gradient, but not always those of about 10%. In a few test crystals an s electron was worth about +3.6 mm/s of shift, and a p electron −0.4."]}, "run_times": {"this_property": ["r²SCAN single point with electric field gradients (8 atoms, 4,374 k-points): 18 s on 16 vCPUs (AMD EPYC).", "r²SCAN single point with electric field gradients (8 atoms, 2,205 k-points): 35 s on 4 vCPUs (AMD EPYC).", "r²SCAN single point (8 atoms, 1,024 k-points): 29 s on 4 vCPUs (AMD EPYC).", "Together these used 9.1 vCPU-minutes."]}}